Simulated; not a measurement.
{"formula": "BaZnGa3", "space_group": "I4mm", "property": "optical response and colour of a metal", "method": {"name": "r²SCAN", "program": "dft", "known_error": "In our tests on 21 metals, its reflectance near 633 nm missed the measured one by 4 percentage points in the median, but by 19 to 28 in copper, TiN and AuAl₂, and in an earlier test by 38 in VN."}, "notes": ["The spectrum is that of independent particles, without local fields or spin–orbit coupling. The free electrons' damping isn't calculated, but taken as 0.1 eV. The transitions between bands are smeared by 0.1 eV, and their lifetimes, which would smooth peaks and dips, are left out.", "A reflectance is a flat surface's at normal incidence, and the colour is that of its mirror reflection in daylight. They and ε are means over polarisations. The film is free-standing and has that mean ε, and the sunlight is AM1.5G. The sphere is far smaller than the wavelength, and a value for a range is a mean over photon energy. The dip is the lowest clear local minimum from 390 to 750 nm, and its place is only rough.", "The lowest plasmon is taken as the first energy at which ε₁ rises through zero with an ε₂ under 2, or under 5 if that zero is sharp. The strongest peak of energy loss can lie far higher. Over 8 eV ε₁ often grazes zero, so the plasmon can be many eV wide, and another zero could have counted. Its energy hasn't been tested against measurement."], "values": {"unscreened_plasma_energy_of_free_electrons_eV": 5.49, "least_unscreened_plasma_energy_over_polarisations_eV": 4.32, "polarisation_of_plasmon_and_onset": "across c", "lowest_plasmon_eV": 11.52, "interband_onset_eV": null, "reflectance_percent": {"450 nm": 54, "550 nm": 55, "633 nm": 59, "650 nm": 59}, "permittivity_at_633_nm": {"ε1": -3.6, "ε2": 21}, "dip_in_reflectance": {"wavelength_nm": 470, "reflectance_percent": 54}, "interband_ε2": {"0.5 eV": 53, "0.75 eV": 24, "1 eV": 19, "1.25 eV": 16, "1.5 eV": 17, "2 eV": 20, "3 eV": 19, "5 eV": 5.4}, "plasmonic_quality_−ε1/ε2_at_633_nm": 0.17, "colour_CIELAB": {"L*": 80, "a*": 2, "b*": 1, "C*": 3}, "sunlight_absorbed_by_an_opaque_piece_percent": 39, "daylight_through_a_10_nm_film_percent": 23, "width_of_hyperbolic_range_eV": 0.0, "absorption_of_a_small_sphere_in_water_um2_per_um3": {"400 to 700 nm": 13, "700 to 1350 nm": 6.2}, "mean_interband_ε2_from_800_to_2500_nm": 23}, "structure": {"cell": {"a": 4.494, "c": 10.939}, "sites": [["Ba", "2a", 0, 0, 0], ["Zn", "2a", 0, 0, 0.3791], ["Ga", "2a", 0, 0, 0.6198], ["Ga", "4b", 0, 0.5, 0.2537]], "relaxed_in": "r²SCAN", "starting_structure": "a guess, made by putting other elements into another crystal's structure, and relaxing or resizing it with learned potentials"}, "ground_state": {"method": "r²SCAN", "program": "dft", "energy_above_hull_meV_per_atom": 13, "magnetic_order": "none"}, "notes_on_the_results": {"notes": ["The free electrons' plasma energy is 5.49 eV (6.0 across c and 4.3 along c). The plasmon is given for light polarised across c, where the crystal conducts best. That polarisation's ε₁ first rises through zero at 1.50 eV, but with an ε₂ of 18 that is too damped to count as a plasmon. The lowest zero that is sharp, or has little loss, is the plasmon at 11.52 eV.", "Up to 8 eV, the mean ε₂ of the transitions between bands has a local peak of 26 at 1.8 eV. For light polarised across c, the ε₂ of the transitions between bands is already over 1 at 0.3 eV, the lowest energy that is looked at, so no onset is given. A clear window, in which it stays under 1 just above the plasmon, is looked for only where the plasmon lies under 5 eV.", "At 633 nm, by axis, ε is −8.4 + 22i across c and 6.0 + 19i along c. Depending on the polarisation, it reflects 63% across c and 49% along c, a contrast of 14 points.", "Between 0.5 and 5 eV, a small sphere of it in water absorbs with its most prominent peak at 1.45 eV, where its cross-section for each volume is 8.6 μm² per μm³ and ε is −3.0 + 17i for the polarisation that absorbs most. By 5 eV that cross-section has risen further, to 98. The sphere's plasmon needs ε₁ near −3.5 and a small ε₂.", "From 1.70 eV to 2.92 eV, ε₁ is negative for one polarisation and positive for another, and that is the widest of several such stretches. But to count as hyperbolic it has to be larger in size than ε₂ in both, and no such range is 0.05 eV wide. Within that stretch it comes nearest at 1.87 eV, where ε is −9.0 + 25i across c and 6.7 + 19i along c."]}, "run_times": {"this_property": ["r²SCAN single point with independent-particle optics (5 atoms, 512 k-points, 68 bands, k·p interpolation between the k-points): 44 s on 4 vCPUs (AMD EPYC)."]}}